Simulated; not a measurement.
{"formula": "Ni2Co(PO4)2", "space_group": "P2_1", "property": "orbital make-up of the electronic states", "method": {"name": "r²SCAN+U (U = 2.4 eV on Ni and 2.3 eV on Co), with Löwdin's projections of the states", "program": "our DFT code", "known_error": "In our tests on eleven compounds of Cr to Ni, VASP's U, which acts on other orbitals than our DFT code's, gave the d states 1 to 9 points more of the valence edge, in one made the lowest empty state another band's, and moved the d states' centre up by up to 0.4 eV and the anion's p down by up to 0.6 in the five where those were compared, while another choice of orbitals often changes a share by 10 to 60% of itself."}, "notes": ["Our DFT code projects the states on free atoms' orbitals, made orthogonal by Löwdin's method, and our own script averages over energy, so counts and shares are approximate.", "A shell's centre is the mean energy of the middle 80% of its filled states, over all its element's atoms, and its marks are the means around their 10% and 90% points. Its count includes its share of the bonds, so a formally empty shell has one too.", "What a shell has below the lowest energy that is counted, as in the 2s bands of N, O and F, is left out, so its count can be short.", "Energies are from the valence-band top, and states are counted down to −12 eV. A shell may have gaps between its marks, so its centre is a mean and needn't be a level. Weight in a distant band can pull a mark far out, and the centre too.", "The U lowers the filled states of the shell that it acts on and raises the empty ones, so these figures depend on its size.", "The shares of the highest filled and the lowest empty state are means over any states that are degenerate with them. Those within 0.3 eV can differ, since a flatter band nearby can outweigh that state.", "The rest of the states lies in shells that aren't named, such as most elements' outer s, or in no orbital, as between the atoms. Most metals' empty p shells aren't projected on, so their neighbours' counts and shares take in part of that weight.", "The remaining notes are on the crystal's structure and ground state.", "In our tests on oxides, the gap in r²SCAN with a U missed measured ones by 0.5 eV on average, and was about as often too wide as too narrow.", "r²SCAN+U can choose the wrong magnetic order, or give one to a crystal that really has none."], "caution": "The crystal's structure or ground state is in some doubt; see the notes after the results.", "values": {"filled_shells": {"Ni 3d": {"electrons_per_atom": 8.2, "centre_eV": -2.84, "lower_mark_eV": -5.5, "upper_mark_eV": -1.2}, "Co 3d": {"electrons_per_atom": 7.2, "centre_eV": -2.38, "lower_mark_eV": -5.3, "upper_mark_eV": -0.2}, "P 3p": {"electrons_per_atom": 1.0, "centre_eV": -6.0, "lower_mark_eV": -7.1, "upper_mark_eV": -2.8}, "O 2p": {"electrons_per_atom": 5.1, "centre_eV": -3.84, "lower_mark_eV": -7.2, "upper_mark_eV": -1.1}}, "shares_within_0.3_eV_of_the_valence_band_top_percent": {"Co 3d": 60, "O 2p": 34, "Ni 3d": 4, "the rest": 1}, "shares_within_0.3_eV_of_the_conduction_band_bottom_percent": {"Ni 3d": 63, "Co 3d": 25, "O 2p": 7, "P 3p": 1, "the rest": 3}, "shares_of_the_highest_filled_state_percent": {"Co 3d": 58, "O 2p": 36, "Ni 3d": 4, "the rest": 1}, "shares_of_the_lowest_empty_state_percent": {"Co 3d": 86, "Ni 3d": 7, "O 2p": 3, "P 3p": 1, "the rest": 2}}, "structure": {"cell": {"a": 5.884, "b": 4.713, "c": 10.19, "beta": 91.17}, "sites": [["Ni", "2a", -0.0034, 0, 0.2529], ["Ni", "2a", 0.258, 0.5131, 0.4756], ["Co", "2a", 0.2622, 0.9804, 0.9765], ["P", "2a", 0.242, 0.4236, 0.1576], ["P", "2a", 0.25, 0.0773, 0.6531], ["O", "2a", 0.0356, 0.2327, 0.5869], ["O", "2a", 0.0282, 0.2678, 0.0934], ["O", "2a", 0.2244, 0.7464, 0.1515], ["O", "2a", 0.2325, 0.7542, 0.6466], ["O", "2a", 0.2449, 0.3067, 0.2987], ["O", "2a", 0.2476, 0.1913, 0.7945], ["O", "2a", 0.4374, 0.3105, 0.0747], ["O", "2a", 0.4475, 0.1977, 0.5745]], "relaxed_in": "r²SCAN+U (U = 2.4 eV on Ni and 2.3 eV on Co)", "starting_structure": "a calculated one from the Materials Project"}, "ground_state": {"method": "r²SCAN+U", "program": "our DFT code", "energy_above_hull_meV_per_atom": 2, "magnetic_order": "antiferromagnetic"}, "notes_on_the_results": {"notes": ["The remaining notes are on the crystal's structure and ground state.", "The electrons with a U may settle in several states, and this is the lowest that a search found in this cell."]}, "run_times": {"this_property": ["Our DFT code, r²SCAN+U single point with density of states (26 atoms, 90 k-points, 720-point k-mesh for the density of states, spin-polarised): 6.8 min on 16 vCPUs (AMD EPYC)."]}}